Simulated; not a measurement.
{"formula": "TiMnIrSi", "space_group": "F-43m", "property": "infrared spectrum", "method": {"name": "r²SCAN, from the harmonic vibrations at Γ and the Born charges", "program": "dft", "known_error": "In our tests of r²SCAN on 200 measured infrared and Raman lines of 41 crystals, half of the frequencies were within 1.6% and nine in ten within 7%, soft ones worst, but no intensity was compared with a measurement."}, "notes": ["By symmetry, the optical modes are 3T2, seen in both Raman and infrared spectra.", "Only a few kinds of bond are examined in naming a mode's motion, so it may also stretch others.", "The lines are at their harmonic, transverse frequencies. Stability away from Γ wasn't calculated. Intensities are areas, averaged over directions and for a mole of the formula as it's written. A relative one has the largest as 100. Only the main shares of the kinetic energy are given.", "The values leave out spin–orbit coupling.", "The remaining notes are on the crystal's structure and ground state.", "In an intermetallic compound, boride, carbide or silicide of a transition metal, the gap in r²SCAN can be too wide as well as too narrow."], "values": {"infrared_active_lines": 3, "strongest_line_cm-1": 287, "its_intensity_km_per_mol": 4507, "total_intensity_km_per_mol": 5995, "highest_polar_longitudinal_frequency_cm-1": 404, "lines": [{"frequency_cm-1": 249, "symmetry": "T2", "relative_intensity": 27, "raman_active": true, "kinetic_energy": "Ir 40%, Ti 22%, Mn 20%"}, {"frequency_cm-1": 287, "symmetry": "T2", "relative_intensity": 100, "raman_active": true, "kinetic_energy": "Mn 62%, Ti 31%", "motion": "stretches Mn–Si"}, {"frequency_cm-1": 313, "symmetry": "T2", "relative_intensity": 6, "raman_active": true, "kinetic_energy": "Si 66%, Ti 32%", "motion": "stretches Ir–Si and Mn–Si"}]}, "structure": {"cell": {"a": 5.88}, "sites": [["Ti", "4a", 0, 0, 0], ["Mn", "4c", 0.25, 0.25, 0.25], ["Ir", "4d", 0.75, 0.75, 0.75], ["Si", "4b", 0.5, 0.5, 0.5]], "relaxed_in": "r²SCAN", "starting_structure": "a calculated one from the Open Quantum Materials Database"}, "ground_state": {"method": "r²SCAN", "program": "dft", "energy_above_hull_meV_per_atom": 80, "magnetic_order": "none"}, "notes_on_the_results": {"notes": ["The Born charges, as means over directions and each element's atoms, are 5.66 for Ti, −5.39 for Mn, −4.80 for Ir and 4.53 for Si. A flat surface's strongest phonon polariton, at which the permittivity is −1, lies at 399 cm⁻¹."]}, "run_times": {"this_property": ["r²SCAN DFPT Γ-point phonons, permittivity and Born charges with their ground state (4 atoms, 9×9×9 k-mesh, further k-points of its own for the field's response): 34 s on 4 vCPUs (AMD EPYC)."]}}